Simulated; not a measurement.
{"formula": "RbKTl2Br4", "space_group": "P2/m", "property": "band gap", "method": {"name": "HSE06, without phonons or spin–orbit coupling, but for the values that name the coupling", "program": "dft", "known_error": "In our tests on ten halides of Tl or Pb, HSE06 without spin–orbit coupling missed the measured gap by 0.3 eV on average, either way."}, "notes": ["The change that spin–orbit coupling makes to the gap is from HSE06 made self-consistent with it.", "In our tests on five halides of Tl or Pb, HSE06's gap with the coupling was 0.4 to 1.0 eV narrower than the measured one.", "Coordinates of k are in the reciprocal axes of the conventional cell."], "values": {"band_gap_eV": 4.07, "gap_type": "direct", "valence_top_at": "zone-boundary point k = (0.5, 0, 0)", "conduction_bottom_at": "zone-boundary point k = (0.5, 0, 0)", "least_direct_gap_eV": 4.07, "band_gap_with_spin_orbit_eV": 3.86, "least_direct_gap_with_spin_orbit_eV": 3.86}, "structure": {"cell": {"a": 8.176, "b": 4.695, "c": 8.141, "beta": 109.34}, "sites": [["Rb", "1a", 0, 0, 0], ["K", "1f", 0, 0.5, 0.5], ["Tl", "1e", 0.5, 0.5, 0], ["Tl", "1g", 0.5, 0, 0.5], ["Br", "2m", 0.2479, 0, 0.7438], ["Br", "2n", 0.252, 0.5, 0.2564]], "relaxed_in": "r²SCAN+rVV10", "starting_structure": "a calculated one from the Alexandria database"}, "ground_state": {"method": "r²SCAN+rVV10", "program": "dft", "energy_above_hull_meV_per_atom": 24, "band_gap_eV": 3.56, "band_gap_with_spin_orbit_eV": 3.33, "magnetic_order": "none"}, "run_times": {"this_property": ["HSE06 single point with band energies, 2 runs (8 atoms): 7 s (12 k-points, bands at 1 k-point) and 13 s (16 k-points, bands at 2 k-points) on 16 vCPUs (Intel Xeon).", "HSE06+SOC single point with band energies (8 atoms, 12 k-points, bands at 1 k-point): 23 s on 16 vCPUs (Intel Xeon).", "Together these used 11 vCPU-minutes."]}}